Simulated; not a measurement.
{"formula": "Pa2VF11", "space_group": "C2/c", "property": "Bader charges", "method": {"name": "r²SCAN, with Bader's analysis of the density", "program": "our DFT code", "known_error": "In our tests on over 100 crystals, our DFT code's and VASP's mean charges of an element differed by 0.01 e in the median, and by about 0.3 e at most, in perchlorates, where our DFT code's match a calculation with all the electrons."}, "notes": ["Sites are numbered by element in the order of the structure's list, and are given only where an element's atoms differ by 0.05 e or more.", "A Bader charge is not an oxidation state: in a salt it's usually smaller, and in an alloy it also counts how the atoms share the space.", "Our own script averages the atoms' charges, and gives any maximum of the density on a bond between two like atoms of a non-metal or metalloid to those atoms.", "Electrons between the atoms, as in an electride, count as an atom's unless the density has a maximum there.", "The values leave out spin–orbit coupling.", "The remaining notes are on the crystal's structure and ground state.", "Few compounds of Pa have been made, so a missing competing phase is likelier than usual.", "A partly filled 5f shell has several states in r²SCAN, and a calculation can end in one that is up to 0.1 eV per atom above the lowest, with another gap and another ranking of the magnetic orders. An order of the 5f electrons can distort a crystal far more here than it really does: in our tests it strained a cubic one by 3.5%.", "Without a U, r²SCAN can turn an insulating oxide or halide with moments into a metal.", "r²SCAN can give a metal moments that are too large, or that the real one lacks, and can choose the wrong order."], "caution": "The crystal's structure or ground state is in some doubt; see the notes after the results.", "values": {"mean_charges_e": {"Pa": 3.1, "V": 1.84, "F": -0.73}, "charges_of_unlike_sites_e": {"F1": -0.74, "F2": -0.67, "F3": -0.74, "F4": -0.75, "F5": -0.75, "F6": -0.74}, "mean_basin_volumes_Å3": {"Pa": 16.8, "V": 9.4, "F": 15.8}}, "structure": {"cell": {"a": 13.534, "b": 8.897, "c": 9.933, "beta": 132.38}, "sites": [["Pa", "8f", 0.2354, 0.1365, 0.1928], ["V", "4e", 0, 0.3414, 0.25], ["F", "4c", 0.25, 0.25, 0], ["F", "8f", 0.0487, 0.0973, 0.943], ["F", "8f", 0.0834, 0.3449, 0.5138], ["F", "8f", 0.1248, 0.4947, 0.8099], ["F", "8f", 0.1315, 0.1919, 0.2912], ["F", "8f", 0.2375, 0.1039, 0.7647]], "relaxed_in": "r²SCAN", "starting_structure": "a calculated one from the Alexandria database"}, "ground_state": {"method": "r²SCAN", "program": "our DFT code", "energy_above_hull_meV_per_atom": 51, "magnetic_order": "antiferromagnetic"}, "notes_on_the_results": {"notes": ["The remaining notes are on the crystal's structure and ground state.", "The crystal's relaxation moved far from the starting structure.", "The crystal's relaxation began in space group Ibam with 28 atoms in the primitive cell, and didn't keep that symmetry.", "The ground state's moments on protactinium are the spins alone, without the orbital moments that spin–orbit coupling brings. The real moments on protactinium, and their order, may be quite different, or they may vanish.", "Against the structure on which the magnetic orders were first compared, the lowest one's relaxation strains the crystal by up to 6.4% and shifts atoms by up to 1.16 Å.", "The ground state's Fermi level lies less than 0.1 eV below a gap of about 0.9 eV, with 2 holes between them for every 28 atoms. r²SCAN puts the filled 5f levels of protactinium too high and the empty ones too low, which can close a gap."]}, "run_times": {"this_property": ["Our DFT code, r²SCAN single point with Bader charges (28 atoms, 6×6×6 k-mesh, spin-polarised): 9.1 min on 16 vCPUs (Intel Xeon)."]}}